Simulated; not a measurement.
{"formula": "SrV4O9", "space_group": "P4/n", "property": "dielectric response", "method": {"name": "PBEsol+U (U = 2.4 eV on V) perturbation theory, at 0 K, in its magnetic order", "program": "dft", "known_error": "In our tests of PBEsol on magnetic insulators, nearly all with a U, the electronic permittivity was typically 17% above the measured one (17 crystals, whose mean errors ran from 5 to 40%), and the static one typically 15% off, mostly too high, and at worst by about 43% (19, many measured at room temperature)."}, "notes": ["The indices and the reflectance, at normal incidence, hold well below the gap and above the vibrations, and the polarisability is by Clausius and Mossotti's relation. A single permittivity is a mean over directions, and the single index and the reflectance follow from the mean electronic permittivity. The principal indices are listed lowest first, and the birefringence is their spread.", "Tensors have x along a and y in the plane of a and b, and a Born tensor is that of the atom at its site's listed position, with a row for each direction of the field. An element's sites are numbered in the structure's order.", "The listed frequencies are harmonic, at Γ and transverse, with each degenerate set given once. Stability away from Γ wasn't calculated.", "The remaining notes are on the crystal's structure and ground state.", "r²SCAN+U can choose the wrong magnetic order, or give one to a crystal that really has none.", "A U can give moments to a compound with one d electron that really has none, as it does the metal SrVO₃, and VO₂, whose ions really pair."], "structure": {"origin_choice": 2, "cell": {"a": 8.353, "c": 5.32}, "sites": [["Sr", "2c", 0.25, 0.25, 0.3542], ["V", "8g", 0.0374, 0.6588, 0.1208], ["O", "2a", 0.25, 0.75, 0], ["O", "8g", 0.0069, 0.6736, 0.4181], ["O", "8g", 0.042, 0.1426, 0.031]], "relaxed_in": "r²SCAN+U (U = 1 eV on V)", "starting_structure": "a measured one from the Crystallography Open Database"}, "values": {"static_permittivity": 7.63, "electronic_permittivity": 4.01, "ionic_permittivity": 3.62, "refractive_index": 2.0, "principal_refractive_indices": [1.965, 2.02, 2.02], "birefringence": 0.055, "reflectance_below_the_gap": 0.111, "electronic_polarisability_Å3_per_formula_unit": 22.1, "static_permittivity_tensor": [[8.08, 0, 0], [0, 8.08, 0], [0, 0, 6.72]], "electronic_permittivity_tensor": [[4.08, 0, 0], [0, 4.08, 0], [0, 0, 3.86]], "born_charges_e": [{"site": "Sr", "mean": 2.81, "tensor": [[2.62, 0.04, 0], [-0.04, 2.62, 0], [0, 0, 3.17]]}, {"site": "V", "mean": 3.2, "tensor": [[3.03, 0.12, -0.34], [0.11, 3.61, 0.2], [-0.03, 0.11, 2.97]]}, {"site": "O1", "mean": -2.02, "tensor": [[-2.66, 0, 0], [0, -2.66, 0], [0, 0, -0.72]]}, {"site": "O2", "mean": -1.38, "tensor": [[-0.95, 0.1, 0.57], [0.12, -0.73, -0.34], [0.4, -0.17, -2.47]]}, {"site": "O3", "mean": -2.02, "tensor": [[-2.2, 0.36, 0.29], [0.35, -2.74, 0.15], [0.13, 0.03, -1.11]]}], "infrared_active_frequencies_cm-1": [103, 120, 148, 153, 190, 228, 246, 255, 298, 316, 339, 421, 481, 485, 537, 544, 637, 638, 969, 982], "permittivity_that_each_adds": [0.15, 0.04, 0.35, 0.58, 0.08, 0.0, 0.21, 0.0, 0.01, 0.04, 0.0, 0.01, 0.21, 0.11, 0.01, 1.56, 0.02, 0.0, 0.02, 0.21], "other_optical_frequencies_cm-1": [96, 113, 120, 134, 151, 160, 166, 173, 195, 198, 209, 229, 234, 251, 260, 277, 281, 320, 329, 333, 342, 367, 368, 369, 403, 411, 434, 488, 493, 510, 521, 552, 586, 669, 676, 678, 966, 976, 985, 1020], "highest_polar_longitudinal_frequency_cm-1": 1061}, "ground_state": {"method": "r²SCAN+U", "program": "dft", "energy_above_hull_meV_per_atom": 17, "magnetic_order": "antiferromagnetic"}, "notes_on_the_results": {"notes": ["Perturbation theory here doesn't take r²SCAN+U with spin, so the crystal was relaxed again in PBEsol+U, with a U of 2.4 eV on V. These results are for that crystal, and the structure that is given is the one from which it began. The new cell is 0.4% smaller, and its gap on the k-mesh is 2.31 eV.", "Of the 3.62 that the ions add to the mean permittivity, 1.56 comes from the vibration at 544 cm⁻¹ (kinetic energy 68% O and 32% V), 0.58 from that at 153 cm⁻¹ (74% Sr, 14% O and 12% V) and 0.35 from that at 148 cm⁻¹ (59% Sr, 25% V and 16% O). The lowest vibration that adds 0.1 or more is at 103 cm⁻¹ (47% O, 43% V and 11% Sr), and adds 0.15. The polar vibrations' mean frequency, weighted by what each adds and taken over inverse squares, is 226 cm⁻¹.", "The lowest optical vibration's kinetic energy is 56% Sr, 29% O and 15% V, and the highest one's 74% O and 26% V.", "The structure's symmetry forbids piezoelectricity."]}, "run_times": {"this_property": ["PBEsol+U single point, 2 runs (28 atoms, 24 k-points, spin-polarised): 23 to 24 s each on 4 vCPUs (AMD EPYC).", "PBEsol+U single point (28 atoms, 128 k-points, spin-polarised): 52 s on 16 vCPUs (AMD EPYC).", "PBEsol+U search for the lowest filling of the orbitals (28 atoms, 8 k-points, spin-polarised, light settings): 11 s on 4 vCPUs (AMD EPYC).", "PBEsol+U relaxation (28 atoms, 24 k-points, spin-polarised, 6 steps): 2.4 min on 16 vCPUs (AMD EPYC).", "PBEsol+U single point with band energies, 2 runs (28 atoms, 128 k-points, spin-polarised): 72 s (bands at 57 k-points) and 1.8 min (bands at 78 k-points) on 16 vCPUs (Intel Xeon).", "PBEsol+U DFPT Γ-point phonons, permittivity and Born charges with their ground state (28 atoms, 54 k-points, 96-point k-mesh for the field's response in a reduced basis, spin-polarised): 54 min on 16 vCPUs (Intel Xeon).", "Together these used 16 vCPU-hours."]}}